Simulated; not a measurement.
{"formula": "TmPO4", "space_group": "I4_1/amd", "property": "the elastic constants, and the bulk, shear and Young's moduli", "method": {"name": "small strains, starting from the crystal as relaxed in RPBE", "program": "our DFT code", "run_in": "RPBE", "as_run": ["Our DFT code strained the relaxed crystal, in RPBE."], "by_quantity": ["bulk modulus: RPBE, Hill's mean"], "in_general": "The cell is strained slightly along each independent direction, its atoms are relaxed, and the elastic constants are read from the stresses, in the ground state's own method and magnetic order. The moduli are Hill's means for a dense polycrystal at 0 K. They say how a perfect crystal gives at first, and nothing of when it yields or breaks. Our DFT code, VASP or ABINIT gives the forces and stresses, and our own scripts fit the constants to them. Outside our DFT code they also relax the atoms, and they correct VASP's stress for its cutoff.", "caveats": ["Our PAW files hold the 4f electrons of Tm in the core, as those of a trivalent ion, so its 4f moments and levels are left out unless a method treats that shell by name."]}, "notes": ["Our DFT code strained the relaxed crystal, in RPBE."], "caution": "Some of these results are doubtful; see the notes after them.", "values": {"bulk_modulus_in_GPa": 124, "shear_modulus_in_GPa": 62, "Young's_modulus_in_GPa": 159}, "structure": {"origin_choice": 2, "cell": {"a": 6.978, "c": 6.023}, "sites": [["Tm", "4a", 0, 0.75, 0.125], ["P", "4b", 0, 0.25, 0.375], ["O", "16h", 0, 0.0757, 0.2119]], "relaxed_in": "RPBE", "starting_structure": "a measured one from the Crystallography Open Database"}, "notes_on_the_results": {"notes": ["Elastic constants in GPa (atoms relaxed under strains of about 1%, x along a and y in the plane of a and b): C₁₁ = 217, C₁₂ = 24.7, C₁₃ = 88.5, C₃₃ = 346, C₄₄ = 70.9, C₆₆ = 22.2.", "A polycrystal, by Hill's mean: bulk modulus 124 GPa, shear modulus 61.9 GPa, Young's modulus 159 GPa, Poisson's ratio 0.29. The crystal is so anisotropic that the mean is only a rough guide, since Reuss's and Voigt's bounds put the shear modulus between 52.5 and 71.3 GPa."]}, "run_times": {"this_calculation": ["Our DFT code, RPBE relaxation in a fixed cell for the elastic constants, 4 runs (12 atoms, 5×5×5 k-mesh): from 11 s (4 steps) to 26 s (7 steps) on 4 vCPUs (AMD EPYC), summing to 73 s."]}}